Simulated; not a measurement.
{"formula": "Ca2ScGaS5", "space_group": "Cmc2_1", "property": "elastic stiffness", "method": {"name": "r²SCAN, from the stresses under strains of about 1% with the atoms relaxed, at 0 K", "program": "dft", "known_error": "In our tests of r²SCAN on semiconductors and insulators without moments, the bulk modulus was typically 6% from the measured one (167 crystals), and the shear modulus 4%, mostly too high (57)."}, "notes": ["The constants are the independent ones, in Voigt's notation, with x along a and y in the plane of a and b.", "The first three moduli are a polycrystal's, as Hill's means of Reuss's and Voigt's bounds, and they give the sound speeds and the Debye temperature. The hydrostatic bulk modulus is a single crystal's, in the limit of zero pressure. The minimum conductivity is Cahill's estimate of what vibrations alone would carry in the same solid fully disordered, at high temperature, and isn't the crystal's.", "An elastically stable crystal can still have unstable vibrations.", "The remaining notes are on the crystal's structure and ground state.", "The gap in r²SCAN is typically 20 to 30% too narrow, by our tests."], "values": {"bulk_modulus_GPa": 54.6, "shear_modulus_GPa": 30.9, "young_modulus_GPa": 78.0, "poisson_ratio": 0.26, "elastically_stable": true, "elastic_constants_GPa": {"C11": 136, "C12": 29.6, "C13": 26.4, "C22": 85.5, "C23": 46.5, "C33": 72.7, "C44": 30.0, "C55": 36.8, "C66": 34.3}, "density_g_per_cm3": 3.11, "hydrostatic_bulk_modulus_GPa": 53.8, "bulk_modulus_bounds_GPa": [53.8, 55.4], "shear_modulus_bounds_GPa": [28.9, 33.0], "universal_anisotropy_index": 0.74, "bulk_over_shear_modulus": 1.77, "young_moduli_along_x_y_z_GPa": [123, 54.5, 46.6], "linear_compressibilities_along_x_y_z_per_TPa": [4.5, 5.44, 8.64], "longitudinal_sound_speed_km_per_s": 5.55, "transverse_sound_speed_km_per_s": 3.16, "mean_sound_speed_km_per_s": 3.51, "debye_temperature_K": 378, "minimum_lattice_thermal_conductivity_W_per_m_K": 0.86}, "structure": {"cell": {"a": 3.762, "b": 16.899, "c": 11.946}, "sites": [["Ca", "4a", 0, 0.1141, 0], ["Ca", "4a", 0, 0.1299, 0.3563], ["Sc", "4a", 0, 0.2108, 0.6486], ["Ga", "4a", 0, 0.4425, 0.2409], ["S", "4a", 0, 0.0482, 0.6309], ["S", "4a", 0, 0.289, 0.0045], ["S", "4a", 0, 0.3119, 0.3007], ["S", "4a", 0, 0.3567, 0.6725], ["S", "4a", 0, 0.497, 0.9045]], "relaxed_in": "r²SCAN", "starting_structure": "a calculated one from the Alexandria database"}, "ground_state": {"method": "r²SCAN", "program": "dft", "energy_above_hull_meV_per_atom": 31, "magnetic_order": "none"}, "run_times": {"this_property": ["r²SCAN relaxation in a fixed cell for the elastic constants, 7 runs (18 atoms, 81 k-points): from 24 s (3 steps) to 38 s (5 steps) on 16 vCPUs (AMD EPYC), summing to 3.7 min."]}}